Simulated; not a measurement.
{"formula": "CsCuMnCl5", "space_group": "C2/c", "property": "effective masses", "method": {"name": "r²SCAN+U+rVV10 without spin–orbit coupling or phonons, as the bare bands' conductivity masses, averaged over each edge's carriers at 300 K", "program": "The DFT code and BoltzTraP2 26.3.1", "known_error": "We have no test on magnets, whose masses depend strongly on the functional and the U."}, "notes": ["A carrier's mass is the harmonic mean over directions.", "The distance to the next band is the least at one k-point, among the states within 0.1 eV of the edge.", "A density-of-states mass is that of one band with both spins which would hold as many carriers.", "The moments are held in their order, which a real crystal may have lost at 300 K. Another order, even of nearly the same energy, can halve or double a heavy mass.", "These masses can depend strongly on the U, and with the same U two codes differed by a quarter in one of our tests. Real carriers in such a crystal may hop as small polarons, which are left out.", "Coordinates of k are in the reciprocal axes of the conventional cell.", "The remaining notes are on the crystal's structure and ground state.", "r²SCAN binds monovalent Cu in halides too weakly against divalent Cu and the metal, by 0.3 to 0.5 eV for each Cu atom in our tests against measurement. So it makes the real CuCl, CuBr and CuI unstable, and halides with less Cu too stable.", "r²SCAN+U+rVV10 can choose the wrong magnetic order, or give one to a crystal that really has none."], "caution": "Some of these results are doubtful; see the notes after them.", "structure": {"cell": {"a": 8.044, "b": 12.191, "c": 9.211, "beta": 108.8}, "sites": [["Cs", "4e", 0, 0.3382, 0.25], ["Cu", "4e", 0, 0.682, 0.25], ["Mn", "4a", 0, 0, 0], ["Cl", "4e", 0, 0.0617, 0.25], ["Cl", "8f", 0.0689, 0.1978, 0.5904], ["Cl", "8f", 0.1708, 0.431, 0.9336]], "relaxed_in": "r²SCAN+U+rVV10 (U = 1.7 eV on Mn)", "starting_structure": "a calculated one from the Alexandria database"}, "values": {"electron_mass_mₑ": 1.9, "electron_masses_by_direction_mₑ": {"at 11° from [101]": 1.3, "along b": 1.7, "at 3° from [10−1]": 4.6}, "electron_density_of_states_mass_mₑ": 2.3, "effective_density_of_conduction_states_at_300_K_per_cm3": 8.9e+19, "conduction_bottom_at": "near k = (0.08, 0.97, −0.4)", "distance_to_the_next_conduction_band_of_its_spin_eV": 0.0, "distance_to_the_conduction_bottom_of_the_other_spin_eV": 3.5, "hole_mass_mₑ": 1.4, "hole_masses_by_direction_mₑ": {"at 14° from the normal to the ab plane": 0.77, "at 14° from a": 1.7, "along b": 4.0}, "hole_density_of_states_mass_mₑ": 1.8, "effective_density_of_valence_states_at_300_K_per_cm3": 6.2e+19, "valence_top_at": "near k = (0.42, 0, −0.09)", "distance_to_the_next_valence_band_of_its_spin_eV": 0.18, "distance_to_the_valence_top_of_the_other_spin_eV": 0.69}, "ground_state": {"method": "r²SCAN+U+rVV10", "program": "dft", "energy_above_hull_meV_per_atom": 92, "magnetic_order": "ferrimagnetic"}, "notes_on_the_results": {"notes": ["HSE06 puts the valence top at zone-boundary point k = (0.5, 0.5, 0), so the holes' masses may differ from these.", "The gap of these bands, 0.22 eV, is well under HSE06's, 1.37, but HSE06 can overstate the gaps of such compounds, so either may be the nearer.", "The real crystal may be a metal, without these band edges.", "The remaining notes are on the crystal's structure and ground state.", "The crystal has moments on Cu, which has no U, and in our tests on such compounds so narrow a gap in r²SCAN+U+rVV10 was typically a seventh of HSE06's."]}, "run_times": {"this_property": ["r²SCAN+U+rVV10 single point with band energies, 7 runs (16 atoms, 100 k-points, spin-polarised): from 27 s (bands at 2 k-points) to 2.1 min (bands at 320 k-points) on 16 vCPUs (Intel Xeon), summing to 8.8 min.", "BoltzTraP2, band interpolation and Boltzmann transport (16 atoms, 5 bands, 638 irreducible k-points): 25 s on 4 vCPUs (AMD EPYC).", "Together these used 2.4 vCPU-hours."]}}